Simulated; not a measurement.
{"formula": "CoAl", "space_group": "Pm-3m", "property": "the elastic constants, and the bulk, shear and Young's moduli", "method": {"name": "small strains, starting from the crystal as relaxed in LDA", "program": "our DFT code", "run_in": "LDA", "as_run": ["Our DFT code strained the relaxed crystal, in LDA."], "in_general": "The cell is strained slightly along each independent direction, its atoms are relaxed, and the elastic constants are read from the stresses, in the ground state's own method and magnetic order. The moduli are Hill's means for a dense polycrystal at 0 K. They say how a perfect crystal gives at first, and nothing of when it yields or breaks. Our DFT code, VASP or ABINIT gives the forces and stresses, and our own scripts fit the constants to them. Outside our DFT code they also relax the atoms, and they correct VASP's stress for its cutoff."}, "notes": ["Our DFT code strained the relaxed crystal, in LDA."], "values": {"bulk_modulus_in_GPa": 209, "shear_modulus_in_GPa": 134, "Young's_modulus_in_GPa": 332}, "structure": {"cell": {"a": 2.794}, "sites": [["Co", "1a", 0, 0, 0], ["Al", "1b", 0.5, 0.5, 0.5]], "relaxed_in": "LDA", "starting_structure": "a calculated one from the Open Quantum Materials Database"}, "notes_on_the_results": {"notes": ["Elastic constants in GPa (atoms relaxed under strains of about 2%): C₁₁ = 349, C₁₂ = 139, C₄₄ = 159.", "A polycrystal, by Hill's mean: bulk modulus 209 GPa, shear modulus 134 GPa, Young's modulus 332 GPa, Poisson's ratio 0.24."]}, "run_times": {"this_calculation": ["Our DFT code, LDA relaxation in a fixed cell for the elastic constants, 2 runs (2 atoms, 29×29×29 k-mesh, 1 step): 6 to 12 s each on 16 vCPUs."]}}